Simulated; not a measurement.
{"material": "amorphous SiO₂/largely crystalline HfO₂ with an oxide layer of 50% Ca and 50% V", "family": "dipole layers between amorphous silica and largely crystalline hafnia", "design": {"dopant": "V", "codopant": "Ca", "share": 50}, "added_cations_1e14_per_cm2": {"Ca": 3.63, "V": 3.63}, "method": "Learned potentials made this structure. NEP89 quenched the two films, and PET-MAD relaxed them, and then, with every mass set to 25 u, melted the middle of the stack at 5000 K, held it at 3200 K for 4.5 ps, cooled it to 1400 K in 9 ps and then to 100 K, and relaxed it. r²SCAN at 500 eV (PAW, Γ point, dipole correction) then relaxed it for up to 12 steps, towards 0.12 eV/Å. Atoms tagged 0 stayed where the potentials put them, and those tagged 2 moved as one body. The undoped stacks' and crystalline oxides' values were calculated beforehand in the DFT code, with the same PAW files. A threshold shift is the vacuum step of a blank, which is the same stack with a layer of HfO₂, less this stack's.", "check_against_measurements": "This method missed its check: for six elements, differences between mean shifts were 0.32 V off, where 0.25 was allowed and predicting no change gives 0.44. That supports a large change's direction, and not its size. The other quantities are unchecked. No measured shift was compared for Ca. No measured shift was compared for V.", "limits": "There is no silicon channel, gate metal or fixed charge, and the layer was put at the interface by hand. The potentials have no explicit long-range electrostatics. PET-MAD's energies favour large dipoles more than r²SCAN's do, so it probably exaggerates differences between layers. The slab's free faces can set its gap. The melt's height is fixed by an assumed volume for each oxide, which the added thickness mostly repeats.", "note": "This is one small glass. Its step scatters from glass to glass by 0.6 to 1.2 V, depending on the layer, so only the mean of many is a prediction. A state's shares are as the DFT code divides it among the atoms, and another division would give other shares.", "zero_of_the_shifts": "The blank only adds HfO₂ to HfO₂, which should shift nothing, yet its vacuum step lies 0.26 ± 0.05 V from that of the stack with no layer, for an unknown cause. So the zero of these shifts is unsure by about that much, and those from the blank were mostly more negative than the measured ones.", "threshold_shift_of_all_cells_V": {"mean": -0.454, "standard_error": 0.074, "cells": 126, "mean_from_the_stack_with_no_layer": -0.197}, "r2SCAN": {"vacuum_step_hafnia_less_silica_eV": -0.229, "slab_gap_eV": 1.732, "highest_filled_state_shares": {"Si": 0.0, "O": 0.95, "Hf": 0.04, "Ca": 0.0, "V": 0.0}, "lowest_empty_state_shares": {"Si": 0.0, "O": 0.25, "Hf": 0.03, "Ca": 0.0, "V": 0.71}, "threshold_shift_V": -0.622, "largest_force_left_eV_per_angstrom": 0.077, "dopants": {"Ca": {"effective_coordination_number": 5.41, "oxygen_bond_angstrom": 2.385, "share_of_its_oxygens_on_Si": 0.29, "share_of_its_oxygens_on_Hf": 0.62}, "V": {"effective_coordination_number": 3.96, "oxygen_bond_angstrom": 1.721, "share_of_its_oxygens_on_Si": 0.07, "share_of_its_oxygens_on_Hf": 0.67}}, "Si_O_Si_bridges": 45, "oxygens_on_one_Si": 6, "O_O_bonds": 0}, "structure_from_the_learned_potentials": {"cell_angstrom": [10.5, 10.5, 29.0], "elements": "Si O Si O O O O O O Si O O O O Si Si O Si O Si O O O O Si O Si Si O O Si O O Si Si Si O O O Si O Si O O O Si Si Si Si O O O O O O O O O O O Si Si O O Si O O Si O O O O O O O Hf Hf O O Hf O O O Hf O O Hf O Hf O O Hf O Hf O O Hf Hf O O Hf O O Hf O O O O Hf Hf Hf O O O O O Hf O Hf O O O O O O O O Hf Hf O O O Hf Hf Hf O O O O O O Hf Hf O O O O O O O Ca O O O O Ca O V V V Ca Ca O O V O", "tags": "0001010000110101000111100111100111110110010100100001100100011101111000111121211111212121212121111122121121212222111221222221121112212212122212221111111111111111111111", "positions_angstrom": [[9.522, 5.212, 6.293], [1.116, 10.161, 7.504], [8.882, 2.516, 6.287], [2.03, 9.714, 11.593], [2.77, 6.05, 5.461], [8.338, 3.102, 12.206], [8.828, 3.955, 5.51], [6.67, 3.954, 8.859], [2.35, 8.626, 5.579], [1.227, 9.735, 5.914], [0.142, 7.939, 12.327], [3.413, 4.644, 12.521], [7.623, 1.512, 6.02], [4.506, 8.199, 10.022], [9.323, 7.994, 6.233], [3.388, 4.421, 9.02], [2.025, 3.406, 5.199], [4.542, 7.228, 8.744], [2.175, 1.933, 7.249], [3.036, 0.299, 10.919], [8.24, 0.896, 10.812], [0.78, 1.782, 9.46], [2.537, 1.807, 11.444], [5.944, 7.46, 7.925], [6.15, 8.318, 6.545], [4.564, 10.464, 11.275], [9.312, 7.024, 12.01], [10.056, 7.991, 9.354], [2.869, 0.314, 9.307], [8.635, 5.38, 7.661], [1.447, 2.0, 5.792], [6.794, 9.404, 10.188], [6.133, 2.341, 10.793], [5.871, 2.502, 14.138], [9.474, 4.033, 11.555], [1.465, 2.752, 10.584], [1.71, 0.561, 5.071], [4.237, 3.08, 9.261], [5.69, 8.391, 12.478], [3.375, 7.465, 6.029], [9.518, 6.581, 5.451], [7.36, 1.909, 11.738], [7.717, 8.217, 6.126], [4.258, 5.74, 9.37], [3.365, 7.484, 7.655], [2.111, 4.739, 6.175], [1.486, 8.194, 11.457], [8.258, 4.146, 8.636], [6.875, 0.624, 7.186], [3.033, 4.495, 7.47], [9.944, 7.774, 7.739], [6.696, 1.373, 13.143], [9.588, 5.432, 12.323], [5.924, 9.937, 6.638], [8.842, 2.826, 7.884], [9.55, 9.472, 9.786], [4.935, 7.755, 5.574], [0.576, 4.932, 6.673], [10.242, 9.147, 5.545], [1.106, 7.868, 9.894], [8.117, 10.198, 9.69], [5.772, 2.685, 9.269], [5.98, 1.523, 8.178], [9.157, 7.046, 10.348], [5.43, 9.063, 11.064], [9.082, 4.248, 10.009], [6.467, 2.32, 15.656], [1.67, 0.915, 8.402], [10.326, 1.927, 5.915], [8.086, 10.448, 8.031], [2.075, 4.11, 9.932], [2.598, 7.204, 12.133], [0.458, 2.145, 17.424], [5.965, 3.999, 13.661], [1.432, 4.636, 23.924], [6.738, 5.695, 19.4], [8.438, 6.081, 22.394], [4.335, 10.082, 17.788], [4.104, 6.253, 14.54], [4.788, 1.181, 16.501], [3.041, 5.211, 18.397], [6.649, 7.4, 15.746], [6.68, 2.245, 21.918], [10.171, 5.538, 19.166], [1.426, 2.193, 23.862], [9.882, 6.707, 15.435], [3.181, 3.488, 23.501], [1.311, 6.368, 20.153], [6.682, 3.495, 23.505], [3.085, 1.759, 17.937], [4.935, 9.887, 23.921], [3.244, 0.249, 19.367], [10.179, 7.488, 21.903], [5.841, 8.728, 17.278], [8.536, 5.901, 20.293], [8.502, 1.059, 20.37], [3.211, 6.957, 19.582], [10.195, 1.811, 19.526], [6.685, 10.215, 22.108], [8.438, 9.893, 23.919], [6.707, 1.698, 19.702], [3.185, 4.959, 22.109], [8.379, 5.185, 17.829], [4.079, 5.695, 16.636], [10.182, 10.214, 22.097], [0.531, 3.66, 19.428], [3.18, 2.238, 21.913], [4.962, 6.187, 20.245], [4.936, 0.83, 22.399], [10.185, 8.742, 23.487], [1.433, 0.827, 22.386], [10.174, 2.242, 21.907], [7.039, 7.458, 18.402], [5.788, 10.102, 15.758], [5.807, 4.98, 17.33], [8.434, 2.2, 23.87], [4.936, 6.078, 22.397], [8.381, 9.069, 16.612], [3.187, 8.74, 23.491], [6.696, 7.493, 21.912], [3.189, 7.487, 21.908], [3.187, 10.211, 22.1], [4.929, 4.639, 23.929], [4.321, 7.399, 17.762], [9.964, 7.302, 18.25], [1.435, 7.445, 23.856], [4.943, 0.806, 20.266], [2.053, 3.49, 17.812], [7.24, 3.465, 17.212], [8.445, 7.449, 23.869], [6.684, 4.966, 22.115], [1.474, 5.259, 14.144], [8.433, 0.834, 22.392], [1.434, 6.073, 22.39], [8.425, 7.026, 16.886], [4.928, 2.196, 23.874], [5.754, 2.124, 17.937], [4.94, 7.446, 23.867], [8.434, 4.644, 23.926], [10.184, 4.96, 22.105], [9.022, 0.775, 15.825], [6.69, 8.743, 23.497], [10.181, 3.489, 23.497], [1.436, 9.887, 23.912], [6.929, 3.685, 19.442], [9.883, 10.335, 18.486], [1.342, 0.797, 20.135], [0.555, 4.906, 17.136], [7.034, 10.296, 18.38], [0.4, 3.246, 11.687], [7.1, 9.331, 14.063], [8.427, 1.989, 18.1], [8.856, 3.52, 15.844], [0.535, 2.329, 14.707], [2.542, 8.854, 19.469], [6.3, 6.243, 13.588], [8.13, 7.504, 12.94], [2.896, 5.943, 13.326], [8.54, 0.029, 17.488], [9.957, 2.232, 15.946], [2.488, 2.927, 13.824], [0.247, 8.711, 19.946], [2.065, 6.888, 16.19], [4.366, 1.855, 14.507], [0.838, 5.906, 15.735], [3.026, 3.979, 16.117]]}, "structure_after_r2SCAN": {"cell_angstrom": [10.5, 10.5, 29.0], "elements": "Si O Si O O O O O O Si O O O O Si Si O Si O Si O O O O Si O Si Si O O Si O O Si Si Si O O O Si O Si O O O Si Si Si Si O O O O O O O O O O O Si Si O O Si O O Si O O O O O O O Hf Hf O O Hf O O O Hf O O Hf O Hf O O Hf O Hf O O Hf Hf O O Hf O O Hf O O O O Hf Hf Hf O O O O O Hf O Hf O O O O O O O O Hf Hf O O O Hf Hf Hf O O O O O O Hf Hf O O O O O O O Ca O O O O Ca O V V V Ca Ca O O V O", "tags": "0001010000110101000111100111100111110110010100100001100100011101111000111121211111212121212121111122121121212222111221222221121112212212122212221111111111111111111111", "positions_angstrom": [[9.522, 5.212, 6.293], [1.116, 10.161, 7.504], [8.882, 2.516, 6.287], [2.049, 9.704, 11.563], [2.77, 6.05, 5.461], [8.351, 3.089, 12.194], [8.828, 3.955, 5.51], [6.67, 3.954, 8.859], [2.35, 8.626, 5.579], [1.227, 9.735, 5.914], [0.202, 7.892, 12.286], [3.451, 4.566, 12.247], [7.623, 1.512, 6.02], [4.531, 8.234, 9.987], [9.323, 7.994, 6.233], [3.382, 4.423, 9.019], [2.025, 3.406, 5.199], [4.542, 7.228, 8.744], [2.175, 1.933, 7.249], [3.054, 0.285, 10.888], [8.331, 0.973, 10.683], [0.758, 1.758, 9.443], [2.551, 1.798, 11.382], [5.944, 7.46, 7.925], [6.15, 8.318, 6.545], [4.578, 10.467, 11.25], [9.376, 6.978, 11.963], [10.09, 7.984, 9.342], [2.885, 0.309, 9.278], [8.635, 5.38, 7.661], [1.447, 2.0, 5.792], [6.834, 9.451, 10.208], [6.155, 2.325, 10.763], [5.841, 2.322, 13.931], [9.495, 4.003, 11.539], [1.46, 2.736, 10.545], [1.71, 0.561, 5.071], [4.236, 3.089, 9.26], [5.724, 8.358, 12.423], [3.375, 7.465, 6.029], [9.518, 6.581, 5.451], [7.416, 1.893, 11.657], [7.717, 8.217, 6.126], [4.251, 5.746, 9.376], [3.365, 7.484, 7.655], [2.111, 4.739, 6.175], [1.534, 8.176, 11.409], [8.258, 4.146, 8.636], [6.875, 0.624, 7.186], [3.033, 4.495, 7.47], [9.944, 7.774, 7.739], [6.757, 1.229, 12.989], [9.647, 5.398, 12.294], [5.924, 9.937, 6.638], [8.842, 2.826, 7.884], [9.572, 9.455, 9.788], [4.935, 7.755, 5.574], [0.576, 4.932, 6.673], [10.242, 9.147, 5.545], [1.147, 7.874, 9.845], [8.159, 10.208, 9.669], [5.769, 2.688, 9.259], [5.98, 1.523, 8.178], [9.215, 7.006, 10.308], [5.456, 9.077, 11.045], [9.083, 4.238, 10.002], [6.473, 2.118, 15.412], [1.67, 0.915, 8.402], [10.326, 1.927, 5.915], [8.086, 10.448, 8.031], [2.039, 4.096, 9.877], [2.666, 7.176, 12.011], [0.559, 1.827, 17.058], [5.88, 3.826, 13.468], [1.542, 4.232, 23.577], [6.818, 5.358, 19.096], [8.547, 5.676, 22.047], [4.371, 9.765, 17.487], [4.139, 6.069, 14.326], [4.828, 0.903, 16.258], [3.124, 4.894, 18.096], [6.626, 7.065, 15.528], [6.79, 1.841, 21.571], [10.252, 5.212, 18.847], [1.535, 1.788, 23.514], [9.938, 6.491, 15.172], [3.291, 3.084, 23.153], [1.4, 6.014, 19.816], [6.792, 3.091, 23.157], [3.172, 1.475, 17.674], [5.045, 9.482, 23.573], [3.328, -0.088, 19.074], [10.289, 7.084, 21.556], [5.906, 8.434, 17.002], [8.629, 5.539, 19.962], [8.618, 0.686, 20.018], [3.297, 6.625, 19.302], [10.294, 1.456, 19.184], [6.795, 9.811, 21.76], [8.548, 9.488, 23.571], [6.808, 1.342, 19.401], [3.295, 4.555, 21.761], [8.452, 4.896, 17.498], [4.194, 5.409, 16.384], [10.291, 9.81, 21.75], [0.59, 3.32, 19.09], [3.29, 1.834, 21.566], [5.04, 5.788, 19.922], [5.045, 0.425, 22.051], [10.295, 8.337, 23.139], [1.543, 0.422, 22.039], [10.284, 1.838, 21.56], [7.11, 7.161, 18.144], [5.872, 9.861, 15.526], [5.882, 4.657, 17.101], [8.543, 1.796, 23.523], [5.045, 5.673, 22.05], [8.363, 8.779, 16.246], [3.296, 8.336, 23.144], [6.805, 7.089, 21.565], [3.298, 7.082, 21.561], [3.297, 9.807, 21.753], [5.039, 4.234, 23.581], [4.404, 7.089, 17.51], [10.016, 7.003, 17.964], [1.544, 7.04, 23.509], [5.053, 0.424, 19.937], [2.13, 3.197, 17.502], [7.349, 3.158, 16.939], [8.554, 7.045, 23.522], [6.794, 4.561, 21.768], [1.538, 5.086, 13.91], [8.543, 0.429, 22.045], [1.544, 5.668, 22.043], [8.478, 6.755, 16.627], [5.038, 1.791, 23.527], [5.848, 1.804, 17.674], [5.05, 7.041, 23.52], [8.544, 4.239, 23.578], [10.294, 4.555, 21.757], [9.077, 0.434, 15.462], [6.8, 8.338, 23.149], [10.29, 3.085, 23.149], [1.546, 9.482, 23.564], [7.121, 3.332, 19.12], [9.976, 9.987, 18.11], [1.41, 0.422, 19.795], [0.623, 4.617, 16.839], [7.12, 9.975, 18.092], [0.408, 3.208, 11.654], [7.302, 9.29, 13.922], [8.534, 1.613, 17.727], [8.95, 3.196, 15.541], [0.595, 2.001, 14.345], [2.636, 8.519, 19.181], [6.311, 6.158, 13.379], [8.164, 7.452, 12.843], [2.934, 5.82, 13.113], [8.605, -0.274, 17.167], [10.033, 1.893, 15.596], [2.567, 2.811, 13.672], [0.343, 8.389, 19.628], [2.106, 6.674, 16.001], [4.38, 1.603, 14.274], [0.892, 5.704, 15.507], [3.085, 3.717, 15.817]]}, "run_times": ["melt and quench of 2 cells with the learned potential PET-MAD, 64 runs (166 atoms): 2,355 to 5,177 s each on 4 vCPUs (AMD EPYC, Intel Xeon).", "r²SCAN relaxation, 128 runs (166 atoms): 123 to 894 s each on 16 vCPUs (AMD EPYC, Intel Xeon).", "HSE06 single point, 4 runs (166 atoms): 862 to 1,132 s each on 16 vCPUs (Intel Xeon)."]}